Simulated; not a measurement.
{"film": "amorphous InGaZnO₄ (cooled at 3 K/ps)", "defect": "one added H", "method": "Plane-wave PAW DFT in VASP 6.6.1, with the potentials In_d, Ga_d_GW, Zn, O and H, at 450 eV, in a periodic amorphous cell of about 72 metal atoms, made self-consistent at the one k-point (¼, ¼, ¼). Each run begins with a rough one in PBEsol, which in a charged cell gives a BRMIX warning, as it starts from neutral atoms. Every run is a single point at a structure that r²SCAN relaxed in our DFT code, in a cell that a learned potential had quenched. A defect's structure is a minimum from a search about one site. It needn't be the lowest there, nor its charge the stable one. The cell has one defect for about 100 O, and a uniform background cancels any charge. Its O are matched to the perfect film's by the least movement, which also names any vacant site, and a distance from the defect is from the nearest of that site and its H. r²SCAN and LAK are meta-GGAs, and HSE06 is a screened hybrid. A shift is a core electron's binding energy, as XPS sees it, less its element's mean in the perfect cell. An initial-state shift has no hole, and is that of the depth of r²SCAN's 1s level, for the metals too. A shift with the hole comes from the cost in total energy of taking an electron from one atom's O 1s, In 3d, Ga 2p or Zn 2p shell and out of the cell, while the valence electrons relax, without spin, and the atoms and the other core electrons are held. That cost less the 1s level's depth is set against its mean over eight O, or two atoms of that metal, drawn at random from the perfect cell, and the difference is added to the initial-state shift. A defect's cell is aligned with the perfect one on the levels of the half of the atoms that lie furthest from the defect. The atoms described are any hydroxyl's O, the nearest metal to any H on metal and, where electrons are trapped, the nearby metal or pair of metals whose spheres gain most s electrons in r²SCAN. Beside an H, those must also match the metals that hold the electrons in our DFT code. If that leaves no O or no metal, the most changed one is added, which is that within 4 Å whose 1s level the defect moves most, up or down. In, Ga and Zn count as bonded to O within 2.65, 2.35 and 2.5 Å, and to H within 2.45, 2.2 and 2.25, and H to O within 1.3.", "film's_making": "The film is modelled by 8 cubic, periodic and stoichiometric cells of 168 atoms, with no surface and no hydrogen of their own. A learned potential cooled each from a melt, at 3 K/ps from 1,900 to 700 K, at no pressure. r²SCAN relaxed the cells to zero pressure, though a cube keeps a shear stress of about 1 GPa, and aged them: it put a vacancy (neutral, and +2) or a proton at each O, or a hydride beside each metal atom, relaxed, undid that and relaxed again, and kept any form that was over 0.04 eV lower with no O–O or metal–metal bond. A wider search can still find lower ones. A sputtered or ALD film isn't made so, and its structure may differ.", "known_errors": "An initial-state shift can have the wrong sign beside a defect: in our first 450 or so defects, r²SCAN's hole added 0.4 to 1.0 eV at a hydroxyl, and took 0.3 to 1.0 eV from a metal with trapped electrons, 0.2 ± 0.1 from a hydride's metal and 0.1 ± 0.2 from an O beside a vacancy. Beside a charged defect that was alone, with no free carriers, the shifts would be roughly 0.2 eV higher for each positive charge and lower for each negative one, which can be 100% of them, and that isn't added. The few drawn atoms leave the zero of the shifts with a hole unsure by about 0.04 eV, or 8% of a shift of 0.5 eV. In five defects' cells, a cutoff of 600 eV or four k-points moved r²SCAN's shifts by at most 0.01 eV, or 2% of their mean size. Between gases, such shifts were within about 5% of those of PySCF with all electrons, though each metal had only two or three gases. No larger cell was tried, and no second code has repeated a film.", "lab_check": "Against hydroxyls' measured O 1s shifts in eight crystalline hydroxides and oxyhydroxides, r²SCAN's were 14% (0.16 eV) off on average, mostly too small, which passes our bar of 25%. LAK's and HSE06's were 12% off. In amorphous InGaZnO₄, ZnGa₂O₄ and ZnAl₂O₄, seven separations of O 1s from a metal's line, less the same in that metal's own oxide, were 92% (0.23 eV) off in r²SCAN, which misses that bar, though the sources themselves scatter by 0.1 to 0.3 eV. The shifts of metal–metal bonds in GaSe and InSe had the right sign and were 33% too small, but are too few for a test. No shift at a vacancy or a hydride was checked.", "series": "XPS shifts: added H atoms in amorphous InGaZnO₄ (cooled at 3 K/ps)", "cell": {"name": "cell 1, site 114", "atoms_with_no_defect": "In24 Ga24 Zn24 O96", "side_Å": 12.86, "film's_density_g/cm³": 5.88}, "charge": "+1", "hydrogen_is": "a hydroxyl", "atoms_within_4_Å_of_the_defect_or_described_below,_by_their_numbers_in_this_cell,_xyz_in_Å": "H 168: 0.00 0.00 0.00; O 109: 0.73 0.45 -0.48; O 110: -1.30 -1.32 0.11; Ga 33: 1.34 -0.99 -1.65; O 101: -1.08 0.73 2.20; Ga 44: -2.37 -0.13 1.19; O 158: -0.22 -0.71 -2.65; O 114: -2.50 1.11 -0.32; In 4: 1.97 1.89 0.51; Zn 63: 0.54 -0.27 2.79; O 164: 1.99 -2.06 -0.26; In 15: -1.94 0.64 -2.24; O 97: 1.69 1.16 2.45; Zn 65: -1.66 2.76 0.33; Zn 69: -1.85 -2.33 -1.49; O 87: 0.40 -2.20 2.51; O 128: 0.14 3.32 0.73; O 99: 2.49 0.25 -2.59; In 5: -1.41 -2.98 1.44; Ga 29: 1.68 -2.97 1.35; In 8: 1.16 1.80 -3.18; O 83: 1.96 2.99 -1.38; O 78: 3.80 0.51 0.11; O 154: -0.83 2.12 -3.26", "about_this_form": ["A wider search in r²SCAN has since found a lower form at this site and charge.", "The film doesn't go back once this defect is undone, so its changes include a lasting rearrangement."], "atoms": [{"line": "O 1s of atom 109", "is": "a hydroxyl's O", "neighbours_(and_how_many_O_each_metal_has)": "Ga at 1.95 Å (5 O), In at 2.14 Å (6 O); H at 0.982 Å", "from_the_defect_Å": 0.98, "in_the_perfect_film": "Ga at 1.80 Å (4 O), In at 2.08 Å (6 O), In at 2.31 Å (5 O)", "moved_from_there_Å": 0.57, "initial-state_shift_in_r²SCAN_eV": 0.22, "of_which_the_change_from_the_perfect_film_eV": 0.86, "shift_with_the_hole_eV": {"r²SCAN": 0.87, "LAK": 1.02, "HSE06": 0.88}}, {"line": "In 3d of atom 8", "is": "the most changed metal within 4 Å", "neighbours": "O at 2.01, 2.02, 2.13, 2.30 and 2.46 Å; nearest metal Zn at 3.18 Å", "from_the_defect_Å": 3.83, "in_the_perfect_film": "O at 2.05, 2.07, 2.11, 2.29 and 2.31 Å; nearest metal In at 3.21 Å", "moved_from_there_Å": 0.33, "initial-state_shift_in_r²SCAN_eV": 0.05, "of_which_the_change_from_the_perfect_film_eV": 0.56, "shift_with_the_hole_eV": {"r²SCAN": 0.02, "LAK": 0.01, "HSE06": 0.01}}], "other_atoms_within_4_Å": {"columns": "the atom (and its neighbours), its distance from the defect in Å, its initial-state shift in r²SCAN, and the change in that from the perfect film, in eV", "rows": ["O 110 (InGaZn, was InGa2Zn) 1.85 -0.64 -0.75", "Ga 33 (5 O, was 4 O) 2.34 0.25 0.28", "O 101 (Ga2Zn) 2.56 0.07 -0.12", "Ga 44 (5 O) 2.66 -0.47 -0.35", "O 158 (InGa2, was InGa2Zn) 2.75 0.12 0.15", "O 114 (InGaZn2) 2.75 -0.13 -0.15", "In 4 (6 O) 2.77 0.04 0.29", "Zn 63 (4 O) 2.86 0.18 -0.04", "O 164 (Ga2Zn) 2.88 0.10 -0.29", "In 15 (5 O) 3.03 -0.06 0.04", "O 97 (In2Zn) 3.19 -0.54 -0.05", "Zn 65 (4 O) 3.24 0.00 -0.05", "Zn 69 (4 O, was 5 O) 3.33 -0.24 -0.23", "O 87 (InGaZn2) 3.36 0.40 -0.05", "O 128 (InZn3) 3.40 -0.04 0.14", "O 99 (InGaZn2, was InZn2) 3.60 0.30 1.23", "In 5 (6 O) 3.60 -0.59 -0.14", "Ga 29 (5 O) 3.67 0.20 -0.06", "O 83 (In3Zn) 3.84 0.17 0.33", "O 78 (In2Zn2) 3.84 0.28 0.13", "O 154 (In3) 3.98 -0.23 0.33"]}, "initial-state_shifts_in_r²SCAN_of_the_cell's_95_O_other_than_a_hydroxyl's": {"mean_change_from_the_perfect_film_of_the_12_within_4_Å_eV": 0.07, "greatest_eV": {"here": 0.86, "at_the_same_sites_in_the_perfect_film": 0.87}, "number_over_+0.8_eV": {"here": 1, "at_the_same_sites_in_the_perfect_film": 1}}, "rough_addition_to_the_shifts_beside_the_defect_if_it_were_alone,_with_no_background_or_free_carriers,_as_a_point_charge_in_the_film's_calculated_static_permittivity_eV": 0.2, "mean_seconds_for_one_hole_on_16_vCPUs,_with_the_last_two_starting_from_r²SCAN's_orbitals": {"the start in PBEsol": 238, "r²SCAN": 406, "LAK": 448, "HSE06": 2518}, "run_times": ["r²SCAN ground state, with core levels and field gradients, in VASP, 2 runs (168 to 169 atoms): 471 to 739 s each on 16 vCPUs (AMD EPYC, Intel Xeon).", "single points with a core hole in r²SCAN, then LAK, then HSE06, in VASP, 2 runs (169 atoms): 3,597 to 3,628 s each on 16 vCPUs (AMD EPYC).", "LAK ground state, with core levels and field gradients, in VASP (169 atoms): 922 s on 16 vCPUs (AMD EPYC).", "HSE06 ground state, with core levels and field gradients, in VASP (169 atoms): 2,944 s on 16 vCPUs (Intel Xeon)."]}